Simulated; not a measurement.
{"title": "Later ligand exchange, on amorphous HfO₂ with 6.7 OH per nm²: first HfCp(NMe₂)₃ binds at O–H and loses NMe₂ as HNMe₂; and in this step the grafted group loses NMe₂ as HNMe₂ to another O–H", "sort": "later ligand exchange", "process": "Steps of this sort occur in a precursor's half-cycle of atomic layer deposition. These molecules and this surface are one of many combinations that were calculated for comparison, and need not be a working process.", "equation": "O–H* + O–Hf(C₅H₅)(NMe₂)₂* → (O)₂Hf(C₅H₅)(NMe₂)* + HNMe₂", "notation": "A star marks what is bound to the surface. The atoms before a grafted atom count the surface's hydrogens that its ligands have taken, and it may be bonded to more. Cp is cyclopentadienyl and NMe₂ is dimethylamido.", "surface": "amorphous HfO₂ with 6.7 OH per nm², carrying the product of O–H* + HfCp(NMe₂)₃ → O–Hf(C₅H₅)(NMe₂)₂* + HNMe₂. Its Hf atom is bonded to one O and one OH of the face's own", "molecules": ["HfCp(NMe₂)₃, (cyclopentadienyl)tris(dimethylamido)hafnium", "HNMe₂, dimethylamine"], "series": [{"series": "on several surfaces: first HfCp(NMe₂)₃ binds at X–H and loses NMe₂ as HNMe₂; and in this step the grafted group loses NMe₂ as HNMe₂ to another X–H", "what_changes": "the surface", "here": "amorphous HfO₂ with 6.7 OH per nm²"}, {"series": "on amorphous HfO₂ with 6.7 OH per nm²: first M(C₅H₅)(NMe₂)₃ binds at O–H and loses NMe₂ as HNMe₂; and in this step the grafted group loses NMe₂ as HNMe₂ to another O–H", "what_changes": "the central atom M", "here": "Hf"}, {"series": "on amorphous HfO₂ with 6.7 OH per nm²: first a precursor of Hf binds at O–H and loses NMe₂ as HNMe₂; and in this step the grafted group loses NMe₂ as HNMe₂ to another O–H", "what_changes": "the rest of the precursor", "here": "HfCp(NMe₂)₃"}, {"series": "on amorphous HfO₂ with 6.7 OH per nm²: HfCp(NMe₂)₃ loses one NMe₂ after another, the first as it arrives from the gas", "what_changes": "the number of ligands already lost", "here": 1}], "method": {"slab": "The slab was cut from a glass that the learned potential PET-MAD-S 1.6 quenched from the melt, and that r²SCAN+rVV10 relaxed to zero stress. Its lower part is held, and carries three split water molecules. That potential placed the water, and annealed the slab, and r²SCAN+rVV10 then chose among several forms. This is one patch of 1.2 nm² of one glass, whose sites differ from each other and from other patches'. For this record DFT relaxed all but the 49 held atoms of the slab's 133 (Hf₂₉C₉H₃₀N₂O₆₃), in a periodic cell of 11.05 by 10.82 Å at 92° (1.19 nm²) that is 30 Å high.", "dft": "Plane-wave PAW DFT in our DFT code, with a cutoff of 540 eV (around which the plane waves fade out), the Γ point alone, Gaussian smearing of 0.01 eV and a dipole correction. Each gas is one molecule in a box, at the same cutoff. Structures were converged on r²SCAN+rVV10's own forces, to 0.03 eV/Å unless a doubt says otherwise, by our optimiser, in which a learned potential only chooses the next point. Each energy is then a single point with a search for lower electronic states, magnetic ones included. The values in HSE06-D3(BJ), rev-vdW-DF2, RPBE and ωB97M-V are such single points on r²SCAN+rVV10's structures, and not those methods' own minima or saddles. RPBE has no dispersion term, so can put a state that dispersion binds, as it does a large adsorbed molecule, far too high.", "search": "Paths were searched with the potential PET-MAD (PET-MAD-S 1.6, learned from r²SCAN without spin), with D3(BJ) added. From 18 choices of reacting atoms it relaxed 204 poses with the bonds half made, tried to climb from 32 of them to saddles, and drove the bonds from 20 other starts, and found 20 paths, repeats included. The choices were of these sorts: at an OH bonded to two Hf, with that group's own hydrogen; at an OH bonded to two Hf, with the proton of a neighbour, an OH bonded to two Hf; at an O atom bonded to three Hf, with the proton of a neighbour, an OH bonded to two Hf. A second learned potential made 189 further searches for saddles. The path that is given began as the second potential's proposal. 6 of the lowest paths were then tried in DFT. The record gives one that runs downhill from the gas if there is one, and otherwise the lowest, preferring those without side reactions. A lower path, or another reaction altogether, may exist.", "zero_point_terms": "They are harmonic, from the vibrations of 17 atoms at and around the reacting bonds, with all the others held. Each is for r²SCAN+rVV10's own states, and needn't suit a method whose value is between others.", "warnings": "The optimiser's points go through the program's interface for dynamics, which can warn of a trajectory's energy whenever the search jumps to an unrelated structure. A real change of electronic state at a given structure shows against its single point, and is then listed as a doubt."}, "known_errors": ["This sort of step missed our check against measurements. Against 4 measured apparent activation energies, of silanes with silica's OH and of water with Al–CH₃, with zero-point terms added, r²SCAN+rVV10 was off by 0.27 eV on average (31% of their mean size), and too low in 2. On the same structures the error was 0.26 eV (30%) in HSE06-D3(BJ), 0.28 eV (33%) in rev-vdW-DF2, 0.48 eV (56%) in RPBE. Of 5 differences over 0.3 eV between those cases, r²SCAN+rVV10 had the right sign in 3, and was off by 0.45 eV (55%) on average. One reference was measured in supercritical CO₂, and one is our slope through two measured rates. No barrier of a metal precursor, or on a nitride, was checked. As a rough test of energies, one molecule's ligand exchanges in r²SCAN+rVV10 released this share of a whole cycle's measured heat, which includes the film's condensation: 72% for Al₂O₃.", "In 97 random steps of this kind, searched with one potential, a second search with twice the tries found a path more than 0.1 eV lower, or one with no barrier, in 16, where barriers averaged 0.9 eV. Three slower ones hadn't ended, and neither search can find a mechanism that wasn't among its routes.", "On our structures, mostly of non-metals, VASP's single points repeated 133 of r²SCAN+rVV10's barriers to 0.008 eV on average (1% of their mean size), and 159 reaction energies to 0.012 eV (1%). A finer k-mesh moved such values by under 0.01 eV on average (under 1%), and by 0.17 eV at most.", "Energies are electronic ones, extrapolated to no smearing, with no zero-point, thermal or entropy terms and no spin–orbit coupling. They hold for this slab and coverage, and the slab's size wasn't varied for this case."], "doubts": ["Some of these results are doubtful; see the notes after them."], "reacting_bonds": {"site_and_mechanism": "at an OH bonded to two Hf, with the proton of a neighbour, an OH bonded to two Hf", "bonds_to_form": ["H95–N117"], "bonds_to_break": ["O94–H95"], "pairs_that_the_search_drew_together": ["H101–O94"], "bonds_free_to_break_or_stay": ["Hf105–N117", "O100–H101"]}, "outcome": "No saddle was found, and the barrier is unknown. The path that ran downhill began 0.17 eV above the surface before the step, and the way there wasn't calculated.", "values": [{"quantity": "barrier", "definition": "No saddle was found, in r²SCAN+rVV10. The other methods didn't test that.", "eV": null}, {"quantity": "reaction energy", "definition": "The energy of the products apart less that of the surface before the step. It's negative where the step releases energy. The surface after was relaxed from this path's end, and may not be in its lowest form.", "eV": {"r²SCAN+rVV10": -0.47, "HSE06-D3(BJ)": -0.52, "rev-vdW-DF2": -0.52, "RPBE": -0.93, "ωB97M-V": -0.49}, "agreement": "The slab's 4 methods with dispersion agree on the sign, and span 0.05 eV, or 11% of r²SCAN+rVV10's value. RPBE, without dispersion, has the same sign as r²SCAN+rVV10.", "zero_point_term_to_add_eV": {"r²SCAN+rVV10": 0.0}}, {"quantity": "reaction energy before anything leaves", "definition": "The energy of the path's end less that of the surface before the step.", "eV": {"r²SCAN+rVV10": -0.2, "HSE06-D3(BJ)": -0.19, "rev-vdW-DF2": -0.24, "RPBE": -0.14, "ωB97M-V": -0.22}, "agreement": "The slab's 4 methods with dispersion agree on the sign, and span 0.05 eV, or 25% of r²SCAN+rVV10's value. RPBE, without dispersion, has the same sign as r²SCAN+rVV10.", "zero_point_term_to_add_eV": {"r²SCAN+rVV10": 0.09}}, {"quantity": "desorption energy of what leaves", "definition": "The energy of the products apart less that of the path's end. It includes the surface's relaxation afterwards, and no barrier to it was searched for.", "eV": {"r²SCAN+rVV10": -0.27, "HSE06-D3(BJ)": -0.33, "rev-vdW-DF2": -0.29, "RPBE": -0.79, "ωB97M-V": -0.27}, "agreement": "The slab's 4 methods with dispersion agree on the sign, and span 0.06 eV, or 22% of r²SCAN+rVV10's value. RPBE, without dispersion, has the same sign as r²SCAN+rVV10.", "zero_point_term_to_add_eV": {"r²SCAN+rVV10": -0.09}}], "notes": ["A separate search over sites and conformers found no product of this equation alone that lies more than 0.05 eV below this path's."], "states": {"about": "All of these are r²SCAN+rVV10's, unless a key names another method. An atom's number is its place in the cell, and a bonded neighbour is any atom within about 1.3 times the sum of the covalent radii, which at a saddle can be a mere contact. Energies count from the surface before the step, with any arriving gas far away. Stiff vibrations are the harmonic ones above 1300 cm⁻¹, of the atoms around the reacting bonds alone. A slab's gap and edges are those of the whole thin slab at its k-points, surface states and underside included, so they aren't the material's own. Where a molecule has no bound empty level, its LUMO is a state of its box. The dipole is the whole cell's, and is positive where its positive end is on top.", "in_order": [{"state": "the surface before the step", "is": "a minimum", "energy_eV": 0.0, "lengths_Å": {"H95–N117": 4.88, "O94–H95": 0.96, "H101–O94": 2.66, "Hf105–N117": 2.08, "O100–H101": 0.97}, "bonded_neighbours_Å": {"O94": "H95 0.96, Hf84 2.10, Hf55 2.22", "H95": "O94 0.96", "O100": "H101 0.97, Hf71 2.17, Hf105 2.41", "H101": "O100 0.97", "Hf105": "O103 1.91, O100 2.41, N117 2.08, N126 2.24, C109 2.56, C110 2.57, C108 2.57, C106 2.59, C107 2.61, C125 2.83", "N117": "C118 1.45, C116 1.45, Hf105 2.08"}, "bader_charges_e": {"O94": -1.31, "H95": 0.6, "O100": -1.29, "H101": 0.57, "Hf105": 2.47, "N117": -1.22}, "gap_eV": {"r²SCAN+rVV10": 3.25, "HSE06-D3(BJ)": 4.16}, "band_edges_from_the_vacuum_eV": {"r²SCAN+rVV10": {"highest_filled": -4.65, "lowest_empty": -1.39}, "HSE06-D3(BJ)": {"highest_filled": -5.2, "lowest_empty": -1.05}}, "dipole_e_Å": 0.46}, {"state": "the path's start", "is": "no minimum, but the point from which DFT's free relaxation began, as the potential's search placed it", "energy_eV": 0.17, "lengths_Å": {"H95–N117": 1.58, "O94–H95": 1.03, "H101–O94": 2.71, "Hf105–N117": 2.22, "O100–H101": 0.97}}, {"state": "the path's end", "is": "a minimum", "energy_eV": -0.2, "lengths_Å": {"H95–N117": 1.04, "O94–H95": 1.75, "H101–O94": 2.68, "Hf105–N117": 2.41, "O100–H101": 0.97}, "bonded_neighbours_Å": {"O94": "Hf84 1.99, Hf55 2.04", "H95": "N117 1.04", "O100": "H101 0.97, Hf105 2.14, Hf71 2.33", "H101": "O100 0.97", "Hf105": "O103 1.86, O100 2.14, N126 2.27, N117 2.41, C109 2.54, C108 2.56, C110 2.59, C107 2.59, C106 2.62", "N117": "H95 1.04, C116 1.47, C118 1.48, Hf105 2.41"}, "bader_charges_e": {"O94": -1.31, "H95": 0.46, "O100": -1.29, "H101": 0.58, "Hf105": 2.48, "N117": -1.15}, "gap_eV": {"r²SCAN+rVV10": 3.76, "HSE06-D3(BJ)": 4.83}, "dipole_e_Å": 0.87}, {"state": "the surface after the step", "is": "a minimum", "lengths_Å": {"H101–O94": 2.64, "O100–H101": 0.97}, "stiff_vibrations_per_cm": [3616], "bonded_neighbours_Å": {"O94": "Hf84 2.04, Hf105 2.10, Hf55 2.23", "O100": "H101 0.97, Hf105 2.15, Hf71 2.33", "H101": "O100 0.97", "Hf105": "O103 1.92, O94 2.10, O100 2.15, N126 2.31, C107 2.50, C108 2.51, C109 2.52, C106 2.54, C110 2.55"}, "bader_charges_e": {"O94": -1.35, "O100": -1.31, "H101": 0.6, "Hf105": 2.5}, "gap_eV": {"r²SCAN+rVV10": 4.25, "HSE06-D3(BJ)": 5.32}, "band_edges_from_the_vacuum_eV": {"r²SCAN+rVV10": {"highest_filled": -5.73, "lowest_empty": -1.48}, "HSE06-D3(BJ)": {"highest_filled": -6.41, "lowest_empty": -1.09}}, "dipole_e_Å": 0.4, "other_bonds_since_the_reactants": "O94–Hf105 formed"}, {"state": "the leaving gas", "is": "a molecule of C₂H₇N", "lengths_Å": {"H95–N117": 1.01}, "bonded_neighbours_Å": {"H95": "N117 1.01", "N117": "H95 1.01, C116 1.45, C118 1.45"}, "bader_charges_e": {"H95": 0.34, "N117": -1.03}, "homo_lumo_gap_eV": {"r²SCAN+rVV10": 5.15, "HSE06-D3(BJ)": 5.61}}]}, "structures": {"about": "Positions in Å of the reacting groups and the atoms that hold them, with the vacuum along +z. The slab is periodic in its plane, so two bonded atoms may be printed a cell apart. The minima and saddles are r²SCAN+rVV10's.", "the path's start": "Hf55 4.16 4.62 16.78; Hf71 7.45 6.69 15.54; Hf84 1.96 6.78 15.37; O94 3.11 6.49 17.06; H95 3.48 7.12 17.79; O100 6.20 7.83 17.08; H101 5.31 8.04 16.76; Hf105 6.07 6.74 18.95; C116 4.06 9.21 19.31; N117 4.12 7.77 19.07; C118 3.04 7.16 19.86; H119 3.05 9.60 19.09; H120 4.26 9.45 20.36; H121 4.77 9.75 18.69; H122 2.06 7.43 19.45; H123 3.13 6.08 19.85; H124 3.05 7.50 20.91", "the path's end": "Hf55 4.12 4.72 16.75; Hf71 7.47 6.67 15.49; Hf84 2.01 6.77 15.40; O94 3.08 6.46 17.04; H95 3.75 7.69 18.10; O100 6.18 7.82 17.05; H101 5.30 7.92 16.66; Hf105 6.18 6.73 18.89; C116 4.05 9.34 19.33; N117 4.07 7.89 19.06; C118 3.00 7.23 19.85; H119 3.05 9.75 19.17; H120 4.34 9.51 20.37; H121 4.75 9.86 18.68; H122 2.03 7.48 19.42; H123 3.14 6.15 19.82; H124 3.02 7.58 20.88"}, "notes_on_the_results": {"doubts": ["What leaves is still bonded at the path's end (Hf105–N117), yet its leaving costs little or nothing. The surface's rearrangement afterwards probably hides that cost, so the desorption energy and the largest rise may be far too low."]}, "run_times": ["search for the lowest product with the learned potential PET-MAD and D3(BJ), 2 runs (133 to 143 atoms): 738 to 782 s each on 16 vCPUs (AMD EPYC, Intel Xeon).", "first guesses at the step's saddles with the learned potential PET-MAD and D3(BJ), 2 runs (133 to 143 atoms): 703 to 1,222 s each on 16 vCPUs (AMD EPYC).", "relaxations with a learned potential, and not DFT, 2 runs (123 to 133 atoms): 9 to 69 s each on one shared H100.", "checks of the proposed structures with the learned potential PET-MAD and D3(BJ), 3 runs (133 to 143 atoms): 92 to 355 s each on 8 vCPUs (AMD EPYC).", "r²SCAN+rVV10 relaxation in our DFT code, with the learned potential PET-MAD choosing the steps, 12 runs (105 to 133 atoms): 46 to 328 s each on 16 vCPUs (AMD EPYC, Intel Xeon).", "r²SCAN+rVV10 single point in our DFT code, with a search for lower electronic states, 16 runs (105 to 133 atoms): 98 to 433 s each on 16 vCPUs (AMD EPYC, Intel Xeon, Intel Xeon 6975P-C).", "r²SCAN+rVV10 relaxation of a molecule in our DFT code, with the learned potential PET-MAD choosing the steps (38 atoms): 103 s on 16 vCPUs (AMD EPYC).", "r²SCAN+rVV10 single point of a molecule in our DFT code, with a search for lower electronic states (38 atoms): 48 s on 16 vCPUs (AMD EPYC).", "search for the step's paths with the learned potential PET-MAD and D3(BJ) (133 atoms): 6,122 s on 16 vCPUs (AMD EPYC).", "searches for saddles and their ends with a learned potential, and not DFT, 3 runs (133 atoms): 26 to 439 s each on one shared H100.", "turning groups about their bonds, with no energies: 3 s on 4 vCPUs (AMD EPYC).", "r²SCAN+rVV10 search for saddles and their ends in our DFT code, with the learned potential PET-MAD choosing the steps (133 atoms): 2,851 s on 16 vCPUs (AMD EPYC).", "r²SCAN+rVV10 relaxation of a molecule in our DFT code, with the learned potential PET-MAD choosing the steps, 2 runs (10 atoms): 25 to 72 s each on 8 vCPUs (AMD EPYC, Intel Xeon).", "r²SCAN+rVV10 single point of a molecule in our DFT code, with a search for lower electronic states, 2 runs (10 atoms): 25 to 27 s each on 8 vCPUs (AMD EPYC, Intel Xeon).", "rev-vdW-DF2 single point of a molecule in our DFT code, with a search for lower electronic states (10 atoms): 12 s on 8 vCPUs (AMD EPYC).", "RPBE single point of a molecule in our DFT code, with a search for lower electronic states (10 atoms): 9 s on 8 vCPUs (AMD EPYC).", "HSE06-D3(BJ) single point of a molecule in our DFT code, with a search for lower electronic states (10 atoms): 18 s on 8 vCPUs (AMD EPYC).", "ωB97M-V single point of a molecule in our DFT code, with a search for lower electronic states (10 atoms): 59 s on 8 vCPUs (AMD EPYC).", "rev-vdW-DF2 single point in our DFT code, with a search for lower electronic states (133 atoms): 304 s on 16 vCPUs (Intel Xeon).", "RPBE single point in our DFT code, with a search for lower electronic states (133 atoms): 135 s on 16 vCPUs (Intel Xeon).", "HSE06-D3(BJ) single point in our DFT code, with a search for lower electronic states (133 atoms): 24 s on one H100.", "ωB97M-V single point in our DFT code, with a search for lower electronic states (133 atoms): 45 s on one H100.", "rev-vdW-DF2 single points on 2 structures in our DFT code, with a search for lower electronic states (133 atoms): 239 s on 16 vCPUs (Intel Xeon).", "RPBE single points on 2 structures in our DFT code, with a search for lower electronic states (133 atoms): 144 s on 16 vCPUs (AMD EPYC).", "HSE06-D3(BJ) single points on 2 structures in our DFT code, with a search for lower electronic states (133 atoms): 50 s on one H100.", "ωB97M-V single points on 2 structures in our DFT code, with a search for lower electronic states (133 atoms): 96 s on one H100.", "r²SCAN+rVV10 force constants by finite differences in our DFT code, 3 runs (123 to 133 atoms): 680 to 1,814 s each on 16 vCPUs (AMD EPYC, Intel Xeon).", "r²SCAN+rVV10 force constants by finite differences in our DFT code (10 atoms): 160 s on 8 vCPUs (AMD EPYC)."]}